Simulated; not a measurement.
{"formula": "GaVO4", "space_group": "C2/m", "property": "point defect", "of": {"defect": "interstitial Ga"}, "method": {"name": "HSE06 supercell at one k-point, with the atoms held where r²SCAN left them after a search in PBEsol, and corrected for its size", "program": "VASP 6.6.1, with our DFT code for the band gap and the permittivities, and pydefect 0.10.1 for the correction"}, "notes": ["Charges from +3 to −1 were calculated, in a supercell of 96 atoms whose images lie 9.8 Å apart. There, at one mean-value k-point, away from Γ, VASP relaxed eight defect structures with PBEsol, and then, with r²SCAN, the best at each charge that the defect held. A relaxation stops, often at its first step in the second functional, once it is predicted to gain under 4 meV more in the first or 8 meV in the second, and that gain is counted. One that runs out of steps may have up to 50 meV left. The size correction (after Kumagai and Oba) uses a static permittivity of 16 to 75 by axis.", "Each charge's spin was chosen at a k-point that splits degenerate levels, and in PBEsol unless another came close there, so a higher one may be the true one. Only its likeliest places were calculated, so a lower one may have been missed. Only the nearest neighbours are listed, so longer bonds may be left out.", "In such a compound of V, HSE06's gap may be too wide as well as too narrow, and the levels' depths err with it.", "The remaining notes are on the crystal's structure and ground state.", "In our tests on thirteen oxides of pentavalent V, the gap in r²SCAN was from 13% narrower than the measured one to 30% wider, and more often wider."], "caution": "Some of these results are doubtful; see the notes after them.", "values": {"host_band_gap_eV": 3.71, "stable_charges": null, "transition_levels": [{"charges": "+3/+2", "above_valence_band_eV": 1.66, "below_conduction_band_eV": 2.05}, {"charges": "+2/0", "above_valence_band_eV": null, "below_conduction_band_eV": null}]}, "structure": {"cell": {"a": 12.028, "b": 3.615, "c": 6.548, "beta": 107.58}, "sites": [["Ga", "4i", 0.1991, 0, 0.3076], ["V", "4i", 0.0996, 0, 0.7348], ["O", "4i", 0.0488, 0, 0.3491], ["O", "4i", 0.1366, 0, 0.9978], ["O", "4i", 0.2557, 0, 0.6515], ["O", "4i", 0.3712, 0, 0.3046]], "relaxed_in": "r²SCAN", "starting_structure": "a calculated one from the Alexandria database"}, "ground_state": {"method": "r²SCAN", "program": "our DFT code", "energy_above_hull_meV_per_atom": 24, "magnetic_order": "none"}, "notes_on_the_results": {"notes": ["VASP then ran HSE06 on four of the defect's structures and on the perfect cell, with the atoms held. Those are the states that were stable in r²SCAN or might become so, and the hybrid hasn't tested any other charge. The valence-band top is the perfect cell's highest level, moved by r²SCAN's step from its k-point to the true top, and the gap of 3.7 eV is HSE06's by our DFT code.", "As the Fermi level rises through the gap, the defect's charge seems to go from +3 to +2, then 0. (+3/+2) lies 1.66 eV above the valence-band top and 2.05 eV below the conduction-band bottom. (+2/0) isn't settled: at a charge of +1, a further electron may well be held like the one before it, but this method can't show by how much. Whatever that state's energy, the charges +2 and 0 cross 3.45 eV above the valence-band top and 0.26 eV below the conduction-band bottom. The charge of 0 may not be stable at all, since the state at a charge of +1 may lie lower. No negative state was found to be stable in the gap.", "Counting from the valence-band top, the study from r²SCAN's energies, in the same gap, has (+3/+2) at 2.12 eV; (+2/+1) at 3.27 eV; (+1/0) at 3.40 eV.", "At a charge of +3, it has 6 O at 2.01 to 2.31 Å. At a charge of +2, with one unpaired electron and 87% of the atoms' spin on one V, it has 5 O at 1.92 to 2.07 Å. At a charge of 0, with one unpaired electron and 77% of the atoms' spin on eight V, it has 9 O at 2.39 to 2.89 Å.", "At a charge of +2, HSE06 leaves a force of 1.0 eV/Å, net of any in the perfect cell, on an atom, so that state might gain up to some tenths of an eV by relaxing. At a charge of 0 a carrier has a wide orbital, which in so small a cell gains up to 0.12 eV too much by exchange with itself, so it may be bound that much less.", "These further numbers aren't settled. By HSE06's own states, at +3, +2, +1 and 0, (+2/+1) lies 0.01 eV inside the conduction band.", "The remaining notes are on the crystal's structure and ground state.", "The crystal lies 24 meV per atom above another structure of this formula, one built by analogy with a form of InVO₄, in space group Cmcm."], "on_the_method": {"known_error": "This sort of defect wasn't checked systematically, but donors' levels deeper than 0.1 eV were 0.3 eV from measured ones on average, and anion vacancies' 0.5 eV."}}, "run_times": {"this_property": ["Our DFT code, r²SCAN single point (12 atoms, 80 k-points): 9 s on 4 vCPUs (Intel Xeon).", "Our DFT code, HSE06 single point with band energies (12 atoms, 80 k-points, bands at 7 k-points): 1.8 min on 16 vCPUs (Intel Xeon).", "Our DFT code, r²SCAN single point with band energies (12 atoms, 196 k-points, bands at 4 k-points): 8 s on 4 vCPUs (Intel Xeon).", "Our DFT code, r²SCAN DFPT Γ-point phonons, permittivity and Born charges with their ground state (12 atoms, 108 k-points, further k-points of its own for the field's response): 27 s on 16 vCPUs (AMD EPYC).", "pydefect, finite-size charge corrections, 13 runs: 2 to 5 s each on 4 vCPUs, summing to 40 s.", "Its runs, timed or not, include those on the perfect crystal, and the semilocal search for the defect's structures."]}}